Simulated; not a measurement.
{"formula": "C14H18Cl2CrN2", "space_group": "P-1", "property": "effective masses", "method": {"name": "r²SCAN+rVV10 without spin–orbit coupling or phonons, as the bare bands' conductivity masses, averaged over each edge's carriers at 300 K", "program": "The DFT code and BoltzTraP2 26.3.1"}, "notes": ["A carrier's mass is the harmonic mean over directions.", "The distance to the next band is the least at one k-point, among the states within 0.1 eV of the edge.", "A density-of-states mass is that of one band with both spins which would hold as many carriers.", "The moments are held in their order, which a real crystal may have lost at 300 K. Another order, even of nearly the same energy, can halve or double a heavy mass.", "Values are capped at 50 mₑ. A heavier mass is only rough, and the interpolation's noise can make it far too light.", "Coordinates of k are in the reciprocal axes of the conventional cell.", "The remaining notes are on the crystal's structure and ground state.", "Without a U, the gap in r²SCAN+rVV10 of a compound with moments on an open d shell can be several times too narrow.", "r²SCAN+rVV10 can choose the wrong magnetic order, or give one to a crystal that really has none."], "caution": "Some of these results are doubtful; see the notes after them.", "values": {"electron_mass_mₑ": 3.9, "electron_masses_by_direction_mₑ": {"at 14° from [1−11]": 3.1, "at 25° from the normal to the ab plane": 3.8, "at 19° from [110]": 5.7}, "electron_density_of_states_mass_mₑ": 2.3, "effective_density_of_conduction_states_at_300_K_per_cm3": 8.7e+19, "conduction_bottom_at": "zone-boundary point k = (0.5, −0.5, 0)", "distance_to_the_next_conduction_band_of_its_spin_eV": 0.16, "distance_to_the_conduction_bottom_of_the_other_spin_eV": 0.11, "hole_mass_mₑ": "over 50", "hole_masses_by_direction_mₑ": {"at 4° from b": 29, "at 27° from [011]": "over 50", "at 4° from the normal to the bc plane": "over 50"}, "hole_density_of_states_mass_mₑ": 13, "effective_density_of_valence_states_at_300_K_per_cm3": 1.1e+21, "valence_top_at": "zone-boundary point k = (0, 0.5, −0.5)", "distance_to_the_next_valence_band_of_its_spin_eV": 0.06, "distance_to_the_valence_top_of_the_other_spin_eV": 1.4}, "structure": {"cell": {"a": 7.701, "b": 7.515, "c": 7.814, "alpha": 115.39, "beta": 112.55, "gamma": 94.75}, "sites": [["N", "2i", 0.2792, 0.1092, 0.2619], ["H", "2i", 0.0479, 0.2386, 0.4658], ["H", "2i", 0.0732, 0.3771, 0.337], ["H", "2i", 0.1944, 0.6558, 0.2709], ["H", "2i", 0.2049, 0.4954, 0.6189], ["H", "2i", 0.2584, 0.7111, 0.0026], ["H", "2i", 0.2748, 0.9638, 0.6206], ["H", "2i", 0.2944, 0.8691, 0.8966], ["H", "2i", 0.4621, 0.5081, 0.2276], ["H", "2i", 0.4925, 0.7895, 0.0222], ["Cr", "1a", 0, 0, 0], ["C", "2i", 0.152, 0.3505, 0.4697], ["C", "2i", 0.3191, 0.2713, 0.4517], ["C", "2i", 0.3427, 0.7217, 0.4025], ["C", "2i", 0.3643, 0.8381, 0.0278], ["C", "2i", 0.3861, 0.8918, 0.5964], ["C", "2i", 0.4224, 0.0254, 0.238], ["C", "2i", 0.4923, 0.6406, 0.3777], ["Cl", "2i", 0.1129, 0.2069, 0.8883]], "relaxed_in": "r²SCAN+rVV10", "starting_structure": "a measured one from the Crystallography Open Database"}, "ground_state": {"method": "r²SCAN+rVV10", "program": "dft", "energy_above_hull_meV_per_atom": 133, "magnetic_order": "ferromagnetic", "kind_of_order_is_decided_in_this_method": false}, "notes_on_the_results": {"notes": ["Holes, whose edge lies at the zone-boundary point k = (0, 0.5, −0.5): 29.4 mₑ at 4° from b, 140 at 27° from [011] and 1100 at 4° from the normal to the bc plane, with a harmonic mean of 71. Their density-of-states mass, that of one band with both spins which would hold as many carriers as all their valleys do, is 12.6 mₑ. At the edge's own wavevector, the next band of its spin lies 0.12 eV lower. Among the states within 0.1 eV of the edge, that vertical distance falls to about 0.06 eV. The other spin's edge lies about 1.40 eV lower.", "HSE06 puts the valence top at zone-boundary point k = (0.5, 0.5, −0.5), so the holes' masses may differ from these.", "The gap of these bands, 2.32 eV, is well under HSE06's, 3.88, but HSE06 can overstate the gaps of such compounds, so either may be the nearer.", "The remaining notes are on the crystal's structure and ground state.", "Its volume ends 7% smaller than in the measured structure from which it began. The calculation leaves out thermal and zero-point expansion.", "The magnetic order is undecided, since the lowest states are too close to rank with confidence. The spins lie 7.5 Å or more apart and hardly couple, so they would be paramagnetic at all but the lowest temperatures.", "The gap depends on the order: in r²SCAN+rVV10 and on the same k-points, another state, with opposed spins and no net moment, has a gap that is 0.11 eV wider."], "on_the_method": {"known_error": "We have no test on magnets or on crystals of molecules or on bands as narrow as its electrons' and holes', whose masses depend strongly on the functional, and whose real carriers often hop as small polarons."}}, "run_times": {"this_property": ["r²SCAN+rVV10 single point with band energies, 4 runs (37 atoms, 144 k-points, spin-polarised): from 40 s (bands at 294 k-points) to 64 s (bands at 320 k-points) on 16 vCPUs (AMD EPYC), summing to 3.3 min.", "BoltzTraP2, band interpolation and Boltzmann transport (37 atoms, 7 bands, 346 irreducible k-points): 4 s on 4 vCPUs (AMD EPYC).", "Together these used 54 vCPU-minutes."]}}